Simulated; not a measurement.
{"formula": "TiV3N4", "space_group": "Pm-3m", "property": "thermal expansion", "method": {"name": "harmonic phonons by finite displacements in r²SCAN", "program": "Our DFT code for the forces and phonopy 4.13 for the interpolation, with our own scripts for the force constants and sums", "known_error": "In our tests of r²SCAN, 11 of 136 crystals with a measured structure had an imaginary mode, and in 7 crystals whose lowest mode was at 20i to 73i cm⁻¹, VASP's lay within 9 cm⁻¹ of it."}, "notes": ["Its magnetic state has less symmetry than its space group, as has any distortion that comes with it, which can split modes, and where it makes two kinds of one named point, the softer is listed.", "The electrons are smeared by 0.15 eV, which weakens any anomaly that comes from the Fermi surface.", "The k-points can move a metal's low modes far: in our tests a denser mesh raised one by half in one metal, and made a large imaginary one real in another.", "The spectrum is that of this magnetic state, and weak moments that the real metal lacks could hide an instability.", "The remaining notes are on the crystal's structure and ground state.", "r²SCAN can give a metal moments that are too large, or that the real one lacks, and can choose the wrong order."], "caution": "Some of these results are doubtful; see the notes after them.", "structure": {"cell": {"a": 4.18}, "sites": [["Ti", "1a", 0, 0, 0], ["V", "3c", 0, 0.5, 0.5], ["N", "1b", 0.5, 0.5, 0.5], ["N", "3d", 0.5, 0, 0]], "relaxed_in": "r²SCAN", "starting_structure": "an ordered model of a disordered alloy, made by putting other elements into a structure from the Materials Project or the Crystallography Open Database and relaxing it with the learned potential PET-OMat"}, "values": {"mean_linear_expansion_at_300_K_1e-6_per_K": null}, "ground_state": {"method": "r²SCAN", "program": "our DFT code", "energy_above_hull_meV_per_atom": 70, "magnetic_order": "antiferromagnetic"}, "notes_on_the_results": {"notes": ["No expansion was calculated, since the quasi-harmonic approximation needs every phonon to be real.", "The imaginary modes weren't calculated again with more k-points, although too few can make one where the bands are steep.", "There are imaginary modes at 2 of the 4 wavevectors that were calculated. The lowest calculated mode is 163i cm⁻¹ at M. It has 94% of its kinetic energy on V. V moves furthest. So in r²SCAN the crystal would distort at 0 K, but that functional can invent such a mode in a magnetic metal. In our test it gave a stable ferromagnet (hcp Co) a mode of about 250i cm⁻¹ in two codes, where PBEsol has a real one at 266 cm⁻¹.", "The remaining notes are on the crystal's structure and ground state.", "In its magnetic order, a distortion strains the crystal by up to 0.5%, which is averaged out in the structure that is given."]}, "run_times": {"this_property": ["Our DFT code, r²SCAN single point, 31 runs (spin-polarised): from 13 s (16 atoms, 784 k-points) to 3.1 min (32 atoms, 392 k-points) on 16 vCPUs (AMD EPYC), summing to 57 min.", "phonopy, phonon spectrum and thermal properties from given force constants (8 atoms): 2 s on 4 vCPUs (AMD EPYC).", "phonopy, phonon density of states from given force constants (8 atoms): 1 s on 4 vCPUs (AMD EPYC).", "Together these used 15 vCPU-hours."]}}